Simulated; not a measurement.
{"formula": "KBiZn4O7", "space_group": "P6_3mc", "property": "refractive index and optical absorption", "method": {"name": "r²SCAN by independent particles, moved to HSE06's gap, without excitons, local fields, phonons or spin–orbit coupling", "program": "dft", "known_error": "In our tests on 54 crystals with direct gaps over 1.2 eV, it missed the refractive index measured below the gap by 3% on average, while Abbe numbers were about a quarter too high, and absorption near the edge was often only half the measured."}, "notes": ["The onsets share the error of HSE06's gap. In our tests on 31 oxides and halides of Zn, Cd, Ga, In, Ge, Sn or Sb, HSE06's gap was nearly always narrower than the measured one, by 0.55 eV on average.", "The remaining notes are on the crystal's structure and ground state.", "The gap of an oxide of Zn, Cd, In or tetravalent Sn in r²SCAN is often half the real one."], "caution": "Some of these results are doubtful; see the notes after them.", "values": {"refractive_index_at_long_wavelengths": 2.19, "electronic_permittivity": 4.79, "refractive_index_at_589_nm": 2.33, "refractive_index_at_589_nm_by_polarisation": {"across c": 2.27, "along c": 2.43}, "birefringence_at_long_wavelengths": 0.028, "birefringence_at_589_nm": 0.153, "abbe_number": null, "onset_of_direct_absorption_at_1_per_μm_eV": 1.54, "onset_above_band_gap_eV": 0.02, "onset_of_direct_absorption_at_10_per_μm_eV": 2.16, "direct_absorption_at_589_nm_per_μm": 9.6, "efficiency_of_an_ideal_solar_cell_0.5_μm_thick_by_direct_absorption_percent": 30.9}, "structure": {"cell": {"a": 6.246, "c": 10.159}, "sites": [["K", "2b", "1/3", "2/3", 0], ["Bi", "2b", "1/3", "2/3", 0.3742], ["Zn", "2a", 0, 0, 0.4322], ["Zn", "6c", 0.1706, 0.8294, 0.6863], ["O", "2a", 0, 0, 0.241], ["O", "6c", 0.1719, 0.8281, 0.4947], ["O", "6c", 0.4946, 0.5054, 0.2546]], "relaxed_in": "r²SCAN", "starting_structure": "a guess, made by putting other elements into another crystal's structure, and relaxing or resizing it with learned potentials"}, "ground_state": {"method": "r²SCAN", "program": "dft", "energy_above_hull_meV_per_atom": 0, "magnetic_order": "none"}, "notes_on_the_results": {"notes": ["Every transition is moved up by 1.08 eV, which makes the least direct gap 1.53 eV, as in HSE06. That is also its band gap, to within 0.02 eV.", "The transition across r²SCAN's least direct gap, at Γ, is allowed: its Kane energy 2|p|²/m is 2.44 eV, as a mean over polarisations (3.7 across c and 0.00 along c). That is summed over the 4 transitions within about 0.03 eV of the lowest. Another strong transition lies only 0.15 eV higher, and isn't counted.", "Some polarisation reaches 1 per μm at 1.53 eV, and at 1.67 eV all of them do, a spread of 0.14 eV. By axis, it is first reached at 1.53 eV across c and 1.67 eV along c.", "Up to 9 eV, the mean ε₂, smoothed by 0.1 eV, has peaks of 2.8 at 4.1 eV, 3.0 at 6.2 eV and 2.7 at 7.8 eV.", "Light of 589 nm lies above the direct gap, so the index there is the real part of a complex one, which we haven't tested and which can change fast with the wavelength. The mean index doesn't rise from 656 nm to 486, where it is 2.42 and 2.20, so it has no Abbe number.", "Sunlight (AM1.5G) offers 28.2 mA/cm² above the band gap of 1.52 eV, of which a film 500 nm thick on a mirror, with no reflection at its front, absorbs 27.3. With only the radiative loss of a perfect absorber with that gap, a film's efficiency would be 30.9%. That is as uncertain as the absorption near the edge.", "The shift exceeds the gap that it corrects, so the strength of the absorption near the edge is uncertain. If p, d or f levels of Bi form a band edge, spin–orbit coupling mixes them, which can shrink the spread between polarisations."]}, "run_times": {"this_property": ["HSE06 single point with band energies (26 atoms, 75 k-points, bands at 6 k-points): 2.2 min on 16 vCPUs (Intel Xeon).", "r²SCAN single point with independent-particle optics (26 atoms, 144 k-points, 189 bands, k·p interpolation between the k-points): 3.0 min on 4 vCPUs (Intel Xeon).", "r²SCAN single point with independent-particle optics (26 atoms, 144 k-points, 1 k-point for the optics, 30 empty bands): 76 s on 4 vCPUs (Intel Xeon).", "Together these used 53 vCPU-minutes."]}}